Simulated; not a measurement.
{"fragment": "cyclo[CH(SiI)CHCHCHCH]", "formula": "SiC5H5I", "face": "NiSi(010)", "about": "Part of a network of reactions for the thermal atomic layer deposition of NiSi on itself. The slab was cut from the crystal at rev-vdW-DF2's lattice (a = 5.156, b = 3.364, c = 5.600 Å), and is 6.7 Å thick, with its lowest 40% of atoms held and Ni and Si outermost. In rev-vdW-DF2 its surface energy is 16% above that of the lowest face that was tried, (111), at chemical potentials midway between those of the film's equilibria with its two neighbouring solids. In rev-vdW-DF2's tests of this slab with Cl, CO and an adatom, a finer k-mesh than the energies' moved an energy of adsorption by up to 0.01 eV (0.9%), a wider cell (where the site was the same) by 0.05 eV (3.9%), and more held layers by 0.03 eV (2.3%), where the percentages are of those energies' mean size. Large adsorbates in the wide cell also shift the top atoms sideways, by up to 0.5 Å, which those tests don't cover. ", "method": "Plane-wave PAW DFT. rev-vdW-DF2 made the structures and vibrations, from starts that learned potentials proposed, and r²SCAN+rVV10, optB88-vdW and RPBE are single points on those structures. optB88-vdW is close kin to rev-vdW-DF2, so their agreement shows little, and RPBE has no dispersion, so it binds large fragments too weakly. A star marks what is adsorbed. Each fragment is alone in its cell on a clean face, where a film that grows is crowded and rough. Energies are electronic, with no zero-point energy unless they say so. The slab is Ni40Si40, with its lowest 32 atoms held, in a cell of 1.16 nm² by 25 Å, with a dipole correction. Its k-mesh is 2×2 shifted for structures and 3×3 shifted for energies, which are extrapolated from a Gaussian smearing of 0.2 eV. Each energy had a search for lower electronic states. rev-vdW-DF2's also tested for a magnet, and the other methods have spin only where it found one. Free molecules and solids were relaxed in rev-vdW-DF2 too, in cells and meshes of their own, and each method has one cutoff for them and the slab. Atoms count as bonded within 1.22 times the sum of their covalent radii plus 0.1 Å, and hollows of different stacking aren't told apart. Wavenumbers are with the slab held still, so by the reduced mass the stretch of a bond to one of its atoms is too low, by up to about half where that atom is much the lighter.", "search": "The learned potential PET-MAD relaxed 112 starts, which were made by docking it at random sites. It then tried 96 changes to the lowest. Another learned potential relaxed 144 more starts. DFT relaxed 6 of the proposed structures. Its state came from none of those searches' starts, but from a second search or a saddle's descent.", "known_errors": ["Against 9 binding energies of H, O and small molecules on Ru, Rh and Ir, derived from measurements, the mean absolute error was 0.33 eV (29% of the mean size) in rev-vdW-DF2, 0.49 (43%) in r²SCAN+rVV10, 0.33 (29%) in optB88-vdW and 0.29 (25%) in RPBE. In rev-vdW-DF2, all of them were too strong. RPBE's error is mostly that of NH₃ and two alkanes, which it binds too weakly or not at all. In rev-vdW-DF2, 7 differences between them of over 0.2 eV (0.61 on average) were 25% off, and 100% had the right sign. So rev-vdW-DF2 missed our pass mark (0.2 eV and 25%, with differences under 50% off and 85% right in sign). Trends between faces are barely tested. No measured case had a halogen, a precursor or a large ligand, or was on Mo or a compound.", "A random 75 early fragments were searched again, about three times as hard and from another seed. In rev-vdW-DF2 that found a state over 0.1 eV lower (3% of a mean formation energy) in 6 of them, by at most 0.8 eV. The larger ones among them had had about 50 to 65 starts on PET-MAD, where later ones have 112."], "first_starts_that_became_something_else_on_PET-MAD": {"cyclo[CH(Si)CHCHCHCH]* + I*": 17, "[I][Si]1[CH]2[CH][CH][CH][CH]21*": 15, "[CH]1[CH][CH]2[Si][CH]2[CH]1* + I*": 2, "(Cp)* + I* + Si*": 1}, "formation_energy_eV": {"reaction": "HI(g) + SiH4(g) + 5 CH4(g) → cyclo[CH(SiI)CHCHCHCH]* + 10 H2(g)", "rev-vdW-DF2": 2.55, "r²SCAN+rVV10": 2.88, "optB88-vdW": 2.63, "RPBE": 4.84, "range": "2.29 eV, 71% of their mean size (0.33 eV without RPBE)", "signs": "agree"}, "in_rev-vdW-DF2": {"bonded": "Si to 1 Ni and 2 Si; C to 1 Si (×2); C to 1 Ni (×2)", "bonds_to_the_slab_Å": {"Si2–Si(s)": [2.33, 2.69], "Si2–Ni(s)": [2.33], "C5–Si(s)": [1.93], "C7–Si(s)": [1.93], "C9–Ni(s)": [2.15], "C11–Ni(s)": [2.34]}, "own_bonds_Å": {"I1–Si2": 2.53, "Si2–C3": 1.97, "C3–C5": 1.55, "C5–C7": 1.54, "C7–C9": 1.52, "C3–C11": 1.51, "C9–C11": 1.39}, "bader_charge_e": -1.18, "bader_charges_e": {"I1": -0.47, "Si2": 1.05, "C3": -0.57, "C5": -0.6, "C7": -0.58, "C9": -0.13, "C11": -0.09}, "work_function_eV": {"clean": 5.01, "with_it": 4.65}, "d_band_centre_of_the_bonded_atoms_when_clean_eV": -1.77, "largest_move_of_a_slab_atom_Å": 0.41, "poses_and_their_eV_above_it_on_the_structures_mesh": [["Si to 1 Ni and 2 Si; C to 1 Si (×2); C to 1 Ni (×2)", 0.0], ["Si to 2 Ni; C to 1 Si (×2); C to 1 Ni (×2)", 0.14], ["I to 1 Si; Si to 1 Ni and 2 Si; C to 1 Si (×2); C to 1 Ni (×2)", 0.21], ["I to 1 Ni; Si to 2 Ni and 1 Si; C to 1 Si (×2)", 0.23], ["Si to 2 Ni and 1 Si; C to 1 Si (×2); C to 1 Ni (×2)", 0.34], ["Si to 2 Ni and 1 Si; C to 1 Si (×2); C to 1 Ni (×2)", 0.36]], "structure_Å": "I1 0.00 0.00 3.34; Si2 -0.43 -1.64 1.46; C3 -1.23 -3.21 2.33; H4 -1.05 -3.04 3.41; C5 -0.51 -4.50 1.83; H6 0.37 -4.74 2.45; C7 -1.55 -5.64 1.82; H8 -1.33 -6.48 2.50; C9 -2.87 -4.93 2.11; H10 -3.76 -5.47 2.44; C11 -2.69 -3.56 2.20; H12 -3.47 -2.87 2.54; Si(s) 0.22 -3.90 0.15; Si(s) -2.07 -0.91 -0.02; Ni(s) 1.40 -1.94 0.05; Si(s) -2.05 -6.10 0.02; Ni(s) -3.58 -4.32 0.17"}, "run_times": ["a search for a fragment's poses with the learned potential PET-MAD (92 atoms): 705 s on 16 vCPUs (AMD EPYC).", "relaxations with a learned potential, and not DFT (92 atoms): 18 s on one shared H100.", "rev-vdW-DF2 relaxation of a slab, 7 runs (80 to 92 atoms): 40 to 262 s each on 16 vCPUs (AMD EPYC, Intel Xeon).", "rev-vdW-DF2 single point on a slab, with a search for lower electronic states, 3 runs (80 to 92 atoms): 38 to 545 s each on 16 vCPUs (AMD EPYC, Intel Xeon).", "r²SCAN+rVV10 single point on a slab, with a search for lower electronic states, 2 runs (80 to 92 atoms): 121 to 477 s each on 16 vCPUs (AMD EPYC, Intel Xeon).", "optB88-vdW single point on a slab, with a search for lower electronic states, 2 runs (80 to 92 atoms): 35 to 43 s each on 16 vCPUs (AMD EPYC).", "RPBE single point on a slab, with a search for lower electronic states, 2 runs (80 to 92 atoms): 28 to 47 s each on 16 vCPUs (AMD EPYC).", "rev-vdW-DF2 force constants of an adsorbate by finite differences in the DFT code, 2 runs (92 atoms): 659 to 775 s each on 16 vCPUs (Intel Xeon)."]}